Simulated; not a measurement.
{"material": "amorphous Hf₅₃Zr₂₆Al₁₃Ba₈ oxynitride with 28% N", "nominal_atomic_percent": {"Al": 4.95, "Ba": 3.05, "Hf": 20.17, "N": 17.34, "O": 44.59, "Zr": 9.9}, "how_its_cells_were_made": "The learned potential PET-MAD-S 1.6 cooled 6 melts of about 99 atoms (starting temperature 4400 to 4500 K) at 97 to 99 K/ps, with its pressure corrected to DFT's, to 45% of their starting temperature, and then to 300 K in a few ps. VASP, in r²SCAN+rVV10 without spin, then relaxed each glass's atoms and volume at 0 K. Springs kept the hot anions from pairing. So fast a quench leaves more disorder than a real glass has, and the composition may really crystallise or unmix.", "cell": "Number 3 of 6. One cell's values scatter about the glass's.", "atoms_in_the_cell": {"Al": 5, "Ba": 3, "Hf": 20, "N": 17, "O": 45, "Zr": 10}, "structure": {"method": "A learned potential's quench, last relaxed in r²SCAN+rVV10 by our DFT code.", "cubic_cell_side_angstrom": 11.001, "positions_angstrom": {"Al": [[9.51, 3.24, 1.35], [0.22, 3.56, 5.45], [5.39, 7.32, 9.89], [8.98, 10.49, 8.8], [6.32, 6.09, 3.91]], "Ba": [[6.75, 8.59, 6.98], [6.59, 1.52, 3.14], [4.2, 9.04, 4.21]], "Hf": [[8.45, 4.82, 6.31], [1.76, 0.41, 6.19], [7.33, 6.33, 1.11], [0.62, 8.72, 3.18], [2.94, 2.75, 4.19], [10.91, 0.79, 3.41], [8.07, 1.71, 10.37], [9.27, 6.18, 3.52], [10.31, 3.04, 8.6], [2.08, 8.61, 7.78], [3.27, 10.9, 1.18], [10.38, 6.06, 0.52], [5.23, 2.55, 6.4], [10.45, 9.24, 6.14], [2.3, 3.12, 8.07], [1.76, 2.82, 0.92], [4.79, 2.33, 9.78], [9.86, 6.97, 8.62], [5.96, 9.94, 0.44], [4.79, 5.61, 6.81]], "N": [[0.93, 1.96, 4.77], [2.4, 9.58, 9.58], [6.66, 4.26, 7.09], [9.04, 1.45, 8.49], [7.68, 10.66, 10.27], [0.71, 10.18, 7.45], [0.92, 10.16, 4.61], [3.03, 6.72, 7.08], [0.48, 7.11, 10.15], [4.7, 0.5, 10.69], [6.64, 3.05, 9.99], [9.17, 0.42, 4.32], [8.98, 4.97, 1.88], [8.85, 10.16, 6.96], [5.7, 5.55, 2.3], [3.33, 10.0, 6.81], [0.24, 7.53, 7.06]], "O": [[3.61, 3.44, 0.03], [5.35, 1.23, 7.99], [2.99, 2.17, 6.39], [4.34, 4.19, 5.42], [3.77, 6.7, 10.34], [1.72, 4.48, 4.66], [2.63, 1.5, 2.47], [1.1, 3.12, 9.77], [6.96, 1.78, 5.72], [7.7, 5.14, 4.47], [2.93, 1.34, 8.9], [4.98, 10.72, 2.23], [5.89, 6.47, 8.39], [7.59, 9.97, 1.78], [1.74, 7.21, 4.27], [0.88, 4.26, 7.08], [8.32, 1.95, 1.36], [8.56, 6.75, 6.94], [10.29, 9.98, 2.18], [7.51, 7.29, 3.16], [9.61, 3.23, 10.54], [4.56, 1.71, 4.59], [9.28, 4.76, 8.27], [4.1, 9.01, 0.63], [10.94, 2.37, 2.01], [1.92, 9.29, 1.77], [6.67, 9.71, 4.6], [2.9, 6.63, 1.74], [5.49, 6.79, 5.29], [9.1, 7.62, 1.17], [9.66, 3.05, 6.27], [10.35, 10.66, 10.14], [3.0, 4.02, 2.44], [5.98, 5.57, 10.71], [10.33, 5.14, 4.92], [4.2, 3.8, 8.18], [9.05, 8.64, 9.26], [9.81, 8.22, 4.33], [0.73, 1.68, 7.69], [1.69, 0.9, 0.24], [0.81, 4.68, 1.15], [0.05, 6.78, 2.41], [5.32, 9.02, 9.19], [8.62, 6.0, 10.27], [6.54, 7.97, 0.17]], "Zr": [[8.26, 9.53, 3.59], [9.13, 9.49, 0.37], [8.69, 1.14, 6.27], [2.38, 7.98, 0.06], [4.25, 10.61, 8.64], [1.42, 6.14, 6.09], [1.11, 0.28, 9.36], [1.69, 5.57, 2.88], [7.15, 4.82, 9.11], [4.26, 5.25, 0.96]]}}, "density": {"method": "The volume that VASP's r²SCAN+rVV10 gave after the learned potential's quench.", "known_error": "It was 4% from the measured density (root mean square) in 45 oxide glasses and dense films.", "g_per_cm3": 7.47}, "thermal_conductivity": {"method": "Calculated by the harmonic theory of Allen and Feldman, in r²SCAN+rVV10 without spin, by our plane-wave PAW DFT code. That relaxed the cell's atoms again at its volume, to 0.003 eV/Å, and found its force constants by perturbation theory, at 500 eV and Γ. They were interpolated to 4×4×4 wavevectors, with the long-ranged forces of the Born charges. A mode's diffusivity sums its couplings to the others by the heat flux, and we gave that sum's delta function a Gaussian's standard deviation of 1.2 meV, which is four spacings of the lower half of the modes. The modes have Bose–Einstein statistics, and the structure is frozen at every temperature. Anharmonicity, the long free paths of sound waves, any electrons' heat and a film's interfaces are left out.", "known_error": "It usually reads low, and it failed its check on films. For about 55 bulk oxide glasses at room temperature, it gave a median 0.8 of the measured value, and 0.65 to 1.1 for eight in ten. About a quarter of those were measured as diffusivities, which we multiplied by our own heat capacities. For 19 oxide and nitride films the median was 0.8 too, but that range was 0.5 to 1.6, and it predicted the changes between one laboratory's films no better than assuming none. In–Zn and In–Ga–Zn oxides read 0.45 to 0.75, and no oxide of Hf or Zr could be checked. Other temperatures are nearly unchecked, and the cold values can be much lower still, as Si₃N₄'s was at 100 K.", "at_300_k_w_per_m_k": 0.765, "along_x_y_and_z_at_300_k_w_per_m_k": [0.779, 0.733, 0.782], "by_temperature_w_per_m_k": {"100 K": 0.369, "150 K": 0.513, "200 K": 0.624, "250 K": 0.706, "300 K": 0.765, "400 K": 0.839, "500 K": 0.881, "600 K": 0.906}}, "dielectric_response": {"method": "Perturbation theory in r²SCAN+rVV10 by our DFT code, on a shifted 2×2×2 mesh, with the ions' part from the harmonic modes at Γ. One soft mode can dominate that part in a cell.", "known_error": "These weren't themselves checked against measurements. In 356 oxide cells both constants were a median 2% above those of a method in VASP, whose static constant erred by about 25% against measured oxides. That one was 1.6 to 1.8 times too high for five of nine films with much La or Zr, and only 0.4 to 0.6 of the four highest measured constants, those of Nb₂O₅, SrTa₂O₆, LaLuO₃ and a bismuth borate.", "electronic_dielectric_constant": 4.91, "static_dielectric_constant": 18.6, "mean_born_charges_e": {"Al": 2.98, "Ba": 2.91, "Hf": 4.73, "N": -3.07, "O": -2.55, "Zr": 4.89}}, "run_times": ["r²SCAN+rVV10 relaxation, perturbation theory with a field and Allen–Feldman sums in our DFT code (100 atoms): 725 s on 16 vCPUs (AMD EPYC)."]}